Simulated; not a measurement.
{"formula": "Na3WO4Cl", "space_group": "P4/nmm", "property": "relaxed structure and ground state", "method": {"name": "BEEF-vdW", "program": "VASP 6.6.1", "in_general": "The crystal is relaxed with density functional theory in VASP, a plane-wave PAW code, using BEEF-vdW, a nonlocal van der Waals functional that was trained on molecules, solids and surfaces, with spin. DFT starts from a learned potential's guess (PET-MAD or PET-OMat) where that lies near the starting structure, and from the starting structure too where the guess goes far. A few collinear magnetic orders are tried wherever a moment survives, and the relaxation keeps the starting symmetry unless such an order lowers it. All this is at 0 K, for perfectly ordered crystals, without zero-point energy, spin–orbit coupling or a Hubbard U. VASP gives the energies, forces and stresses, and our own optimiser moves the atoms and the cell, with the stress corrected for the finite cutoff."}, "structure": {"origin_choice": 2, "cell": {"a": 7.62, "c": 5.423}, "sites": [["Na", "2c", 0.25, 0.25, 0.3595], ["Na", "4d", 0, 0, 0], ["W", "2b", 0.75, 0.25, 0.5], ["O", "8i", 0.25, 0.5613, 0.3012], ["Cl", "2c", 0.25, 0.25, 0.844]], "relaxed_in": "BEEF-vdW", "starting_structure": "a measured one from the Crystallography Open Database", "before_relaxation": {"space_group": "P4/nmm", "origin_choice": 2, "cell": {"a": 7.518, "c": 5.36}, "sites": [["Na", "2c", 0.25, 0.25, 0.3603], ["Na", "4d", 0, 0, 0], ["W", "2b", 0.75, 0.25, 0.5], ["O", "8i", 0.25, 0.5611, 0.3019], ["Cl", "2c", 0.25, 0.25, 0.8435]]}}, "values": {"volume_Å3_per_atom": 17.49, "density_g_per_cm3": 3.72, "formation_energy_eV_per_atom": -2.184, "band_gap_eV": 4.74, "least_direct_gap_eV": 4.76, "magnetic_order": "none"}, "measured": ["Measured at an unlisted temperature: a = 7.518 Å and c = 5.360 Å (Han et al., Journal of Solid State Chemistry, 2016; COD 1561544). The relaxed volume is 3.9% larger. In the measured cell, the relaxed fractional coordinates put every atom within 0.01 Å of its measured place."], "notes_on_the_results": {"notes": ["Relaxed Na₃WO₄Cl: space group P4/nmm, 18 atoms in the primitive cell, 17.49 Å³ per atom, 3.72 g/cm³", "Neighbours: Na1 has 4 O at 2.39 Å and 2 Cl at 2.63 and 2.80 Å [NaO₄Cl₂ octahedron, angles 82 to 98°]. Na2 has 4 O at 2.55 Å and 2 Cl at 2.82 Å [NaO₄Cl₂ octahedron, angles 79 to 101°]. W has 4 O at 1.80 Å [WO₄ tetrahedron]. O has 1 W at 1.80 Å and 3 Na (1 at 2.39 and 2 at 2.55 Å). Cl has 6 Na (1 at 2.63, 1 at 2.80 and 4 at 2.82 Å). The shortest Na–Na distance is 3.33 Å and Na–W 3.82 Å.", "Formation energy: −2.184 eV per atom, from bcc Na (space group Im-3m), bcc W (space group Im-3m), O₂ molecules and Cl₂ molecules.", "Magnetism: no moments survive from a start with parallel spins.", "Band gap (BEEF-vdW): 4.74 eV, indirect, from A to Γ. The least direct gap is 4.76 eV, at Γ."]}, "run_times": {"this_calculation": ["VASP, BEEF-vdW single point, 2 runs (18 atoms): 68 s (16 k-points, spin-polarised, light settings) and 1.8 min (72 k-points) on 32 vCPUs (AMD EPYC).", "The learned potential PET-OMat, finite-difference Hessian to precondition DFT's relaxation (18 atoms): 10 s on 4 vCPUs (Intel Xeon).", "VASP, BEEF-vdW relaxation (18 atoms, 16 k-points, 3 steps): 2.2 min on 32 vCPUs (AMD EPYC).", "VASP, BEEF-vdW single point with band energies (18 atoms, 45 k-points, bands at 62 k-points): 3.0 min on 32 vCPUs (AMD EPYC).", "Together these used 4.4 vCPU-hours."]}}